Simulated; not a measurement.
{"formula": "BaSrMnS3", "space_group": "Pnma", "property": "magnetic ordering temperature, exchange couplings and magnons", "method": {"name": "r²SCAN linear response, with a classical Monte Carlo", "program": "The DFT code and UppASD 6.0.2"}, "notes": ["The spins are turned slightly, with all the electrons free to relax, and the energy is mapped on E = −Σ J e·e over pairs of unit vectors, so a positive J favours parallel spins.", "The Curie–Weiss temperature is much rougher than an ordering temperature, and can have the wrong sign where couplings compete.", "A coupling's neighbours are the number of such pairs that an atom of its first site has, on average.", "With the same couplings, quantum spins S would have mean-field and Curie–Weiss temperatures (S + 1)/S times as large as these classical ones.", "An element's sites are numbered as they come in the structure.", "The remaining notes are on the crystal's structure and ground state.", "Without a U, the gap in r²SCAN+rVV10 of a compound with moments on an open d shell can be several times too narrow.", "r²SCAN+rVV10 can choose the wrong magnetic order, or give one to a crystal that really has none."], "caution": "Some of these results are doubtful; see the notes after them.", "values": {"neel_temperature_K": 34, "mean_field_temperature_K": 227, "curie_weiss_temperature_K": -272, "model_keeps_the_order": true, "magnon_bandwidth_meV": 26, "mean_spins_with_what_they_induce_μB": {"Mn": 4.92}, "chief_couplings": [{"pair": "Mn–Mn", "distance_Å": 4.13, "neighbours": 2, "spins": "opposed", "J_meV": -28.6}, {"pair": "Mn–Mn", "distance_Å": 5.51, "neighbours": 2, "spins": "half opposed", "J_meV": -2.5}, {"pair": "Mn–Mn", "distance_Å": 7.14, "neighbours": 4, "spins": "opposed", "J_meV": -0.6}, {"pair": "Mn–Mn", "distance_Å": 8.18, "neighbours": 2, "spins": "half opposed", "J_meV": -1.3}]}, "structure": {"cell": {"a": 8.631, "b": 4.132, "c": 17.022}, "sites": [["Ba", "4c", 0.2377, 0.25, 0.0423], ["Sr", "4c", 0.0787, 0.25, 0.782], ["Mn", "4c", 0.1274, 0.25, 0.3647], ["S", "4c", 0.0016, 0.25, 0.6025], ["S", "4c", 0.1826, 0.25, 0.228], ["S", "4c", 0.3791, 0.25, 0.4199]], "relaxed_in": "r²SCAN+rVV10", "starting_structure": "a calculated one from the Open Quantum Materials Database"}, "ground_state": {"method": "r²SCAN+rVV10", "program": "dft", "energy_above_hull_meV_per_atom": 12, "magnetic_order": "antiferromagnetic"}, "notes_on_the_results": {"notes": ["In this calculation it is an insulator. The moments on S2 (0.12 μB) and S3 (0.12 μB) count as induced, and not as spins. Induced moments are by Hirshfeld's partitioning.", "All of one atom's couplings add up to: Mn +58.7 meV. In such a sum each counts as positive where it favours this order. The model fades them out between 7 and 14 Å, and each sum is of the faded ones, though the chief couplings are given whole. In the model, parallel spins lie 64 meV per spin above this order, with the structure held.", "This order isn't quite stable in the model, but cooling it in UppASD finds nothing that is lower by a thousandth of its energy.", "In one direction its order has next to no stiffness, since its layers or chains are hardly coupled or since couplings cancel, and a lone layer or chain of such spins never quite orders. So the Monte Carlo's figure is only an estimate: the temperature at which the order spreads across the finite sample that was simulated, or across one of its layers. Whether and where the real crystal orders would depend on its anisotropy and on quantum fluctuations, which are left out.", "The magnons are from linear spin-wave theory without anisotropy, and a softer mode lies below the long waves, so no speed is given for them.", "The response is on a k-mesh of 18 points, with a smearing of 0.05 eV.", "For Cr, Mn, Fe and Ni, r²SCAN's couplings are usually too strong (judging by Alaei et al., arXiv:2504.15764). Classical spins order too low, which partly hides that in the temperature."]}, "run_times": {"this_property": ["r²SCAN single point (48 atoms, 18 k-points, spin-polarised, light settings): 31 s on 16 vCPUs (AMD EPYC).", "r²SCAN single point with exchange couplings (48 atoms, 18 k-points, spin-polarised): 12 min on 16 vCPUs (Intel Xeon).", "UppASD, classical Heisenberg Monte Carlo temperature scan with the model's ground state and spin waves (8 spins and 304 couplings per cell, supercells of some thousands of spins): 2.0 min on 2 vCPUs (AMD EPYC).", "UppASD, classical Heisenberg Monte Carlo temperature scan with the model's ground state and spin waves, repeated with runs 16 times as long (8 spins and 304 couplings per cell, supercells of some thousands of spins): 16 min on 4 vCPUs (Intel Xeon).", "Together these used 4.5 vCPU-hours."]}}